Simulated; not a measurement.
{"formula": "Y7Pd2Zn", "space_group": "P4/mbm", "property": "relaxed structure and formation energy", "method": {"name": "r²SCAN", "program": "dft", "known_error": "On alloys and other crystals with few anions or none in our tests, it missed measured formation enthalpies by 0.05 eV per atom and volumes by 1.5% on average. Its competing phases and elements may have used any of our builds. Put on one zero, their energies agreed within 0.13 meV per atom in nine of ten, but about one magnetic run in fifty ended in another state."}, "notes": ["A learned potential took the relaxation's first steps, and DFT finished it. No distortion of lower symmetry was looked for, except any that an order of spins or orbitals brings, so the crystal may be unstable against one.", "The hull is built from a list of measured and predicted phases of these elements, in the same method. Most of those were relaxed by a learned potential and then loosely by DFT, which in a few left the potential's cell as it was.", "In our tests the cohesive energies of 22 transition metals missed by 0.4 eV per atom on average, and a compound carries its elements' errors in proportion.", "The states at the Fermi level are averaged over about 0.1 eV.", "A label such as Y1 counts that element's sites, in the structure's order.", "The formation energy is relative to hcp Y (ferromagnetic in r²SCAN, unlike the real metal; the moments lower that metal by about 40 meV per Y atom), fcc Pd (ferromagnetic in r²SCAN, unlike the real metal; the moments lower that metal by about 10 meV per Pd atom) and hcp Zn.", "Our list of phases has no other structure of this formula, so none was compared."], "caution": "Some of these results are doubtful; see the notes after them.", "structure": {"cell": {"a": 12.046, "c": 3.709}, "sites": [["Y", "2c", 0, 0.5, 0.5], ["Y", "4g", 0.185, 0.685, 0], ["Y", "8j", 0.0554, 0.1992, 0.5], ["Pd", "4g", 0.3694, 0.8694, 0], ["Zn", "2a", 0, 0, 0]], "relaxed_in": "r²SCAN", "before_relaxation": {"source": "a guess, made by putting other elements into another crystal's structure, and relaxing or resizing it with learned potentials", "space_group": "P4/mbm", "cell": {"a": 12.034, "c": 3.698}, "sites": [["Y", "2c", 0, 0.5, 0.5], ["Y", "4g", 0.1865, 0.6865, 0], ["Y", "8j", 0.0525, 0.1999, 0.5], ["Pd", "4g", 0.3673, 0.8673, 0], ["Zn", "2a", 0, 0, 0]]}}, "values": {"formation_energy_eV_per_atom": -0.457, "energy_above_hull_meV_per_atom": 6, "cohesive_energy_eV_per_atom": 4.31, "band_gap_eV": 0.0, "states_at_fermi_level_per_eV_per_atom": 1.15, "unenhanced_sommerfeld_coefficient_mJ_per_K2_per_mol_of_atoms": 2.7, "density_g_per_cm3": 5.56, "volume_Å3_per_atom": 26.91, "magnetic_order": "ferromagnetic", "kind_of_order_is_decided_in_this_method": false, "net_moment_μB_per_formula_unit": 1.28, "dimensions_of_bonding": 3, "is_polar": false, "nearest_neighbours_Å": {"Y–Pd": 2.9, "Y–Zn": 3.11}, "neighbours": {"Y1": "4 Pd at 2.90 Å and 10 Y (4 at 3.66, 4 at 3.68 and 2 at 3.71 Å)", "Y2": "3 Pd (1 at 3.14 and 2 at 3.86 Å) and 12 Y (4 at 3.64, 2 at 3.66 and 6 at 3.71 Å)", "Y3": "2 Pd at 2.91 Å, 2 Zn at 3.11 Å and 9 Y at 3.52 to 3.71 Å", "Pd": "9 Y (7 at 2.90 to 3.14 and 2 at 3.86 Å) and 2 Pd at 3.71 Å", "Zn": "8 Y at 3.11 Å [cube]"}, "shortest_distances_of_other_pairs_Å": {"Zn–Zn": 3.71}, "lowest_mixture_of_other_formulas": [{"formula": "Y3Pd", "space_group": "Pnma", "share_of_atoms": 0.6, "formation_energy_eV_per_atom": -0.481, "structure_is_from": "the Materials Project"}, {"formula": "Y2Zn", "space_group": "Pnma", "share_of_atoms": 0.3, "formation_energy_eV_per_atom": -0.273, "structure_is_from": "OQMD"}, {"formula": "YPd", "space_group": "Cmcm", "share_of_atoms": 0.1, "formation_energy_eV_per_atom": -0.921, "structure_is_from": "the Materials Project"}], "energy_above_that_mixture_meV_per_atom": 6}, "notes_on_the_results": {"notes": ["The relaxed crystal is itself among the listed phases, one built by analogy with a form of La₇Ni₂Zn.", "The magnetic order is undecided, since the lowest states are too close to rank with confidence. DFT often gives a metal weak moments that the real one lacks, so this one's may not be real."]}, "run_times": {"relaxation_and_ground_state": ["The learned potential PET-MAD, first guess at the structure, which DFT may not use (20 atoms): 12 s on 4 vCPUs (AMD EPYC).", "r²SCAN single point, 2 runs (20 atoms): 24 s (108 k-points, light settings) and 1.9 min (16 k-points, spin-polarised) on 4 vCPUs (AMD EPYC).", "r²SCAN single point, 12 runs (20 atoms): from 15 s (108 k-points, spin-polarised, light settings) to 56 s (162 k-points, spin-polarised) on 16 vCPUs (AMD EPYC), summing to 6.0 min.", "r²SCAN relaxation, 2 runs (20 atoms): 31 s (162 k-points, 6 steps) and 51 s (90 k-points, spin-polarised, 4 steps) on 16 vCPUs (AMD EPYC).", "r²SCAN single point with band energies (20 atoms, 162 k-points, bands at 60 k-points, spin-polarised): 88 s on 16 vCPUs (AMD EPYC).", "Together these used 2.5 vCPU-hours."]}}